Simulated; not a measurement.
{"formula": "Hg4Se3S", "space_group": "Pmn2_1", "property": "Seebeck coefficient against doping and temperature", "of": {"carriers": "holes"}, "method": {"name": "Boltzmann equation at a constant relaxation time, on r²SCAN's bands with spin–orbit coupling and without rVV10", "program": "The DFT code and BoltzTraP2 26.3.1", "known_error": "In our tests on six undoped semimetals at 300 K, it had the wrong sign in four, and missed the measured coefficients by 9 to 177 μV/K. In later tests with the DFT code on ScAs and WSi₂, whose bands overlap by over 1 eV, it had the right signs, and missed their small coefficients by up to 7 μV/K. In our tests on 18 doped crystals with gaps under 1 eV in r²SCAN, it missed 76 measured coefficients by 24 μV/K in the median, and nine in ten by under 100. Our checks add no k-points between the lines that a note describes, so a value can occasionally be off by several times what they show, above all where many bands cross near an edge, as in a supercell. The valence and conduction bands come so close near the Fermi level that the interpolation may not follow them, which our checks wouldn't show. That can put the mean conductivities about 10% off, the first set's mean coefficients about 10% or 10 μV/K, whichever is more, and the other values perhaps further."}, "notes": ["The undoped values hang on the gap, and the coefficient above all on the assumption that electrons and holes have the same relaxation time.", "Each mass is that of one parabolic band with as many holes and the same conductivity or Seebeck coefficient. Those are of the holes alone, and count the undoped crystal's own among them.", "The values without an axis are for grains of all orientations side by side.", "While one sign of carrier conducts, the coefficient depends on how the relaxation time changes with energy, and not on its length. The second set of values has scattering in proportion to the density of states, which in doped crystals missed measurements by more, nearly always falling short, and sometimes had the wrong sign.", "The highest power factor is sought among the dopings of 10¹⁷ to 10²¹ per cm³ that give the coefficient the carriers' own sign, and leave the Fermi level within 0.5 eV of the gap.", "Doping only moves the Fermi level in the static crystal's bands, which is crude at 10²¹ per cm³. Phonon drag and polarons are left out, and whether the crystal can be so doped or so heated isn't calculated."], "caution": "Some of these results are doubtful; see the notes after them.", "structure": {"cell": {"a": 8.591, "b": 7.447, "c": 7.035}, "sites": [["Hg", "2a", 0, 0.1547, 0], ["Hg", "2a", 0, 0.8276, 0.4856], ["Hg", "4b", 0.244, 0.671, 0.0025], ["Se", "2a", 0, 0.1619, 0.6215], ["Se", "4b", 0.2486, 0.333, 0.1232], ["S", "2a", 0, 0.8319, 0.1219]], "relaxed_in": "r²SCAN+rVV10", "starting_structure": "a calculated one from the Alexandria database"}, "values": {"net_doping_per_cm3": [1e+18, 1e+19, 1e+20, 1e+21], "seebeck_coefficient_microvolt_per_K": {"300 K": [-74, null, 135, 50], "600 K": [-67, -28, 180, 90], "900 K": [-61, -41, 145, 121]}, "seebeck_coefficient_with_scattering_by_density_of_states_microvolt_per_K": {"300 K": [null, null, null, 28], "600 K": [null, null, -159, 42], "900 K": [-66, -75, -133, 6]}, "seebeck_coefficient_by_axis_microvolt_per_K": {"a": {"300 K": [null, null, 130, 48], "600 K": [-62, -23, 175, 85], "900 K": [-56, -37, 141, 114]}, "b": {"300 K": [-75, 50, 135, 50], "600 K": [-65, -27, 179, 91], "900 K": [-58, -39, 144, 121]}, "c": {"300 K": [-81, 69, 142, 52], "600 K": [-75, -33, 188, 96], "900 K": [-68, -48, 151, 129]}}, "conductivity_over_relaxation_time_1e18_per_ohm_m_s": {"300 K": [0.71, 0.58, 2.6, 26], "600 K": [2.0, 1.8, 2.9, 25], "900 K": [3.7, 3.4, 3.7, 24]}, "conductivity_over_relaxation_time_by_axis_1e18_per_ohm_m_s": {"a": {"300 K": [null, null, 2.9, 26], "600 K": [2.2, 1.9, 3.1, 25], "900 K": [3.8, 3.5, 3.9, 24]}, "b": {"300 K": [0.75, 0.6, 2.6, 26], "600 K": [2.1, 1.8, 3.0, 25], "900 K": [3.7, 3.4, 3.7, 24]}, "c": {"300 K": [0.58, 0.48, 2.4, 25], "600 K": [1.9, 1.6, 2.7, 25], "900 K": [3.6, 3.3, 3.5, 24]}}, "undoped_seebeck_coefficient_microvolt_per_K": {"300 K": -83, "600 K": -70, "900 K": -63}, "undoped_seebeck_coefficient_with_scattering_by_density_of_states_microvolt_per_K": {"300 K": null, "600 K": null, "900 K": -65}, "undoped_seebeck_coefficient_by_axis_microvolt_per_K": {"a": {"300 K": null, "600 K": -65, "900 K": -58}, "b": {"300 K": -83, "600 K": -68, "900 K": -60}, "c": {"300 K": -92, "600 K": -78, "900 K": -70}}, "undoped_conductivity_over_relaxation_time_1e18_per_ohm_m_s": {"300 K": 0.77, "600 K": 2.1, "900 K": 3.7}, "undoped_conductivity_over_relaxation_time_by_axis_1e18_per_ohm_m_s": {"a": {"300 K": null, "600 K": 2.2, "900 K": 3.8}, "b": {"300 K": 0.81, "600 K": 2.1, "900 K": 3.7}, "c": {"300 K": 0.64, "600 K": 1.9, "900 K": 3.6}}, "undoped_carriers_of_each_sign_per_cm3": {"300 K": 2.6e+18, "600 K": 8.3e+18, "900 K": 1.7e+19}, "fermi_level_below_the_valence_band_top_eV": {"300 K": [-0.05, -0.01, 0.07, 0.27], "600 K": [-0.11, -0.08, 0.03, 0.26], "900 K": [-0.17, -0.14, -0.02, 0.24]}, "conductivity_mass_in_electron_masses": {"300 K": [0.99, 1.0, 1.1, 1.1], "600 K": [1.1, 1.1, 1.1, 1.1], "900 K": [1.1, 1.1, 1.1, 1.2]}, "seebeck_mass_in_electron_masses": {"300 K": [1.0, null, 1.2, 1.7], "600 K": [1.3, 1.3, 1.4, 1.6], "900 K": [1.4, 1.4, 1.4, 1.5]}, "highest_power_factor_over_relaxation_time_1e10_W_per_m_K2_s": {"300 K": null, "600 K": 21, "900 K": 36}, "doping_at_that_power_factor_per_cm3": {"300 K": null, "600 K": 7e+20, "900 K": 9e+20}, "seebeck_coefficient_at_that_power_factor_microvolt_per_K": {"300 K": null, "600 K": 106, "900 K": 128}, "with_a_coefficient_of_at_least_100_microvolt_per_K": {"highest_power_factor_over_relaxation_time_1e10_W_per_m_K2_s": {"300 K": null}, "doping_at_that_power_factor_per_cm3": {"300 K": null}, "seebeck_coefficient_at_that_power_factor_microvolt_per_K": {"300 K": null}}, "gap_of_these_bands_eV": 0.01}, "ground_state": {"method": "r²SCAN+rVV10", "program": "dft", "energy_above_hull_meV_per_atom": 34, "magnetic_order": "none"}, "notes_on_the_results": {"notes": ["The undoped crystal's own electrons and holes change the coefficient by 10 μV/K or more up to 10¹⁹ per cm³ at 300 K, up to 10²⁰ at 600 K and up to 10²⁰ at 900 K, and the second set's often at heavier doping and lower temperature too. Those values, of which some even have their sign reversed, hang on the gap, and on giving electrons and holes the same relaxation time. r²SCAN usually makes a gap too narrow.", "The bands have next to no gap or overlap, against a gap or overlap of under 0.05 eV without spin–orbit coupling. A narrow gap or an overlap can change much with the method, and these results with it.", "Within 0.3 eV of their top, the valence bands have maxima at a point near k = (0, 0, 0.07) (2 valleys) and at a point near k = (0, 0, 0.08) (2 valleys, 0.13 eV lower). Here k is in the reciprocal axes of the conventional cell. Valleys with a barrier of under 15 meV between them count as one. Where two bands cross, the interpolation can make the crossing look like a valley.", "The sums count the calculated bands' states within 1.2 eV of the band edges, with BoltzTraP2's limit on the Fermi function's argument (fd._FD_XMAX) set to 60. For the second set, our script finds the mean squared velocity at each energy in bins of 0.005 meV, on up to eight randomly shifted k-meshes.", "BoltzTraP2 interpolated the bands from 500 k-points that symmetry leaves distinct, and misses further points near the edges by about 1 meV. The crystal's lattice planes lie up to 8.6 Å apart, so each k-point near a band edge was put on a line of 12 across the zone, at right angles to those planes. As a check, the sums were repeated with lines of half as many, and with a Fourier series that is smoother from one line to the next, and on a coarser mesh of the interpolated bands, each time with other random shifts. That changes the given tables of Seebeck coefficients and conductivities by 5% or less, with a coefficient's size taken as at least 86 μV/K and at most 500. Any that it changes by over 5%, or doesn't give, is null, as is an axis's coefficient wherever its conductivity is. So is any mass or power factor that rests on one, or itself changes by over 10%, or whose best doping isn't settled.", "If the real crystal has a gap, even HSE06 may leave it too narrow or closed, since the structure was relaxed without one, which can move the bonds that set it.", "The remaining notes are on the crystal's structure and ground state.", "The ground state's bands, in r²SCAN+rVV10, touch or overlap only slightly, and that functional can close a real gap."]}, "run_times": {"this_property": ["r²SCAN single point (16 atoms, 24 k-points): 18 s on 4 vCPUs (AMD EPYC).", "r²SCAN single point (16 atoms, 200 k-points): 22 s on 16 vCPUs (AMD EPYC).", "r²SCAN single point with band energies (16 atoms, 96 k-points, bands at 126 k-points): 43 s on 16 vCPUs (AMD EPYC).", "r²SCAN single point with band energies, 2 runs (16 atoms, 96 k-points): 48 s (bands at 4 k-points) and 49 s (bands at 7 k-points) on 4 vCPUs (AMD EPYC).", "r²SCAN+SOC single point with band energies, 4 runs (16 atoms, 120 k-points): from 92 s (bands at 26 k-points) to 2.2 min (bands at 67 k-points) on 16 vCPUs (AMD EPYC), summing to 7.3 min.", "r²SCAN+SOC single point with band energies, 3 runs (16 atoms, 120 k-points): from 4.2 min (bands at 125 k-points) to 8.0 min (bands at 124 k-points) on 16 vCPUs (Intel Xeon), summing to 20 min.", "BoltzTraP2, band interpolation and Boltzmann transport, 4 runs (16 atoms, 16 bands): from 17 s to 50 s (both of those: 500 irreducible k-points) on 4 vCPUs (AMD EPYC), summing to 1.9 min.", "BoltzTraP2, band interpolation and search for valleys (16 atoms, 16 bands, 132 irreducible k-points): 7 s on 4 vCPUs (AMD EPYC).", "Together these used 7.7 vCPU-hours."]}}